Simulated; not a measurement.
{"formula": "FeB2", "space_group": "Pnma", "property": "large polarons", "method": {"name": "r²SCAN, by Fröhlich's model and Feynman's solution of it, from the band masses, the Born charges and the vibrations at Γ", "program": "dft", "known_error": "In our tests on six simple semiconductors and halides, the electrons' coupling lay within 20% of the value that follows from measurements in five (listed by Devreese, arXiv:cond-mat/0004497) and was half of it in CuCl (whose measured phonon we took from memory), and holes, edges of d or f bands and compounds of Pb, Bi or Po weren't tested."}, "notes": ["Masses are in electron masses, at the polar phonons' energy from each band edge, and α is the Fröhlich coupling. The model leaves out short-range forces, which can trap a carrier whatever its α.", "Here k is in the reciprocal vectors of the cell that is given.", "The remaining notes are on the crystal's structure and ground state.", "r²SCAN puts the magnetic metals Cr, Fe and Co too low in energy beside many of their compounds, so one that has been made can seem unstable, most of all where that element is among its competing phases.", "In an intermetallic compound, boride, carbide or silicide of a transition metal, the gap in r²SCAN can be too wide as well as too narrow."], "caution": "Some of these results are doubtful; see the notes after them.", "values": {"electron_frohlich_coupling": 0.183, "electron_polaron_binding_meV": 14, "electron_polaron_mass_m_e": null, "hole_frohlich_coupling": 0.171, "hole_polaron_binding_meV": 13, "hole_polaron_mass_m_e": 1.0, "mean_longitudinal_polar_phonon_meV": 77}, "structure": {"cell": {"a": 4.788, "b": 4.775, "c": 3.714}, "sites": [["Fe", "4c", 0.0194, 0.25, 0.1248], ["B", "8d", 0.1615, 0.0687, 0.607]], "relaxed_in": "r²SCAN", "starting_structure": "a calculated one from the Materials Project"}, "ground_state": {"method": "r²SCAN", "program": "dft", "energy_above_hull_meV_per_atom": 40, "magnetic_order": "none"}, "notes_on_the_results": {"notes": ["ε∞ is 30.37 and ε₀ is 51.3, and 1/ε∞ − 1/ε₀, as a mean over directions, is 0.0135. The longitudinal polar modes that screen most lie between 58 and 88 meV.", "Electrons, at the zone-boundary point k = (0.5, 0, 0.5): the conductivity mass is 1.1, and α uses ⟨√m⟩² = 1.0, over 2 bands. Summed over the polar modes, α is 0.18, and with a mean phonon of 78 meV the length √(ħ/2mω) is 6.9 Å. The polaron is bound by 14.2 meV, and its mass is 1.2. With the band's anisotropy, the coupling adds to the polaron's mass, to first order, as α = 0.21 would in a round band. By direction and band, the masses run from about 0.57 to 2.3 or more, so one mass stands for them only roughly. Another valley at a point near k = (0, 0, 0.41), 0.07 eV further from the gap, is left out. By another interpolation of the bands, summed over the whole zone with any other valleys, the conductivity mass is about 1.4 instead, so the polaron's mass counts as no value.", "Holes, at the zone-boundary point k = (0, 0.5, 0.5): the conductivity mass is 0.99, and α uses ⟨√m⟩² = 0.90, over 2 bands. Summed over the polar modes, α is 0.17, and with a mean phonon of 77 meV the length √(ħ/2mω) is 7.4 Å. The polaron is bound by 13.2 meV, and its mass is 1.0.", "Each band within 0.12 eV of an edge is calculated out to 0.4 Å⁻¹ from it, and interpolated smoothly between the calculated directions. The conductivity mass is from the carriers' mean squared speed in those bands, by Boltzmann's weights. Their kT is set to two fifths of the phonons' energy, so that a parabolic band's current would be carried at that energy.", "For the coupling and the range of masses, a band is taken as a parabola in each direction, which understates α and the polaron's mass where it flattens further out. Where it doesn't reach the phonons' energy, the parabola is fitted where it comes nearest to that, and is rough. In the coupling, a split-off band counts by its Boltzmann factor at 300 K, or is left out if it's over 0.04 eV away and flat in some direction. A polaron's mass is the conductivity mass times the factor that Feynman's whole solution gives for the ellipsoid that best fits its band.", "With so narrow a calculated gap, ε∞ and a light band's mass can be far off, and the polarons' values with them."]}, "run_times": {"this_property": ["r²SCAN DFPT Γ-point phonons, permittivity and Born charges with their ground state (12 atoms, 432 k-points, further k-points of its own for the field's response): 48 s on 16 vCPUs (AMD EPYC).", "r²SCAN single point with band energies, 5 runs (12 atoms, 250 k-points): from 6 s (bands at 6 k-points) to 11 s (bands at 56 k-points) on 4 vCPUs (AMD EPYC), summing to 40 s.", "Together these used 15 vCPU-minutes."]}}